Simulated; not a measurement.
{"formula": "Co2NiPt3", "space_group": "Cmmm", "property": "band gap", "method": {"name": "HSE06, without phonons or spin–orbit coupling", "program": "dft", "known_error": "In our tests HSE06 closed several narrow gaps, of up to 0.3 eV, and an optical one of 0.75 eV. A zero can also be false where the real crystal has a lower symmetry."}, "notes": ["The remaining notes are on the crystal's structure and ground state.", "r²SCAN puts the magnetic metals Cr, Fe and Co too low in energy beside many of their compounds, so one that has been made can seem unstable, most of all where that element is among its competing phases.", "r²SCAN can give a metal moments that are too large, or that the real one lacks, and can choose the wrong order."], "values": {"band_gap_eV": 0.0}, "structure": {"cell": {"a": 3.806, "b": 11.413, "c": 7.337}, "sites": [["Co", "2a", 0, 0, 0], ["Co", "2d", 0, 0, 0.5], ["Co", "4i", 0, 0.3336, 0], ["Ni", "4j", 0, 0.3349, 0.5], ["Pt", "4l", 0, 0.5, 0.2499], ["Pt", "8n", 0, 0.167, 0.251]], "relaxed_in": "r²SCAN", "starting_structure": "a calculated one from the Alexandria database"}, "ground_state": {"method": "r²SCAN", "program": "dft", "energy_above_hull_meV_per_atom": 1, "band_gap_eV": 0.0, "band_gap_with_spin_orbit_eV": 0.0, "magnetic_order": "ferromagnetic"}, "notes_on_the_results": {"notes": ["Neither spin has a gap at the Fermi level in HSE06.", "HSE06's result is from a start with a U on the d or f orbitals (but none in the result), which ends 13 meV per atom below the usual start, with no atom moved."]}, "run_times": {"this_property": ["HSE06 single point with band energies, 2 runs (12 atoms, 96 k-points, bands at 9 k-points, spin-polarised): 81 s to 2.6 min each on 16 vCPUs (Intel Xeon).", "HSE06 single point (12 atoms, 96 k-points, spin-polarised): 38 s on 16 vCPUs (AMD EPYC).", "Together these used 74 vCPU-minutes."]}}